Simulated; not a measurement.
{"formula": "MoSCl3", "space_group": "C2/c", "property": "a calculation that gave no result", "of": {"calculation": "magnetocrystalline anisotropy", "settings": {"functional": "r2SCAN", "self-consistent": false}}, "method": {"name": "magnetocrystalline anisotropy, for the crystal as relaxed in r²SCAN+U+rVV10 (U = 2.7 eV on Mo)", "program": "dft"}, "notes": ["The remaining notes are on the crystal's structure and ground state.", "r²SCAN+U+rVV10 can choose the wrong magnetic order, or give one to a crystal that really has none."], "caution": "The crystal's structure or ground state is in some doubt; see the notes after the results.", "structure": {"cell": {"a": 16.476, "b": 6.356, "c": 12.328, "beta": 132.03}, "sites": [["Mo", "8f", 0.0362, 0.101, 0.393], ["S", "8f", 0.0775, 0.3745, 0.2926], ["Cl", "8f", 0.0589, 0.2226, 0.0242], ["Cl", "8f", 0.1275, 0.098, 0.8308], ["Cl", "8f", 0.1976, 0.2201, 0.6213]], "relaxed_in": "r²SCAN+U+rVV10 (U = 2.7 eV on Mo)", "starting_structure": "a measured one from the Crystallography Open Database"}, "ground_state": {"method": "r²SCAN+U+rVV10", "program": "dft", "energy_above_hull_meV_per_atom": 147, "magnetic_order": "antiferromagnetic"}, "notes_on_the_results": {"notes": ["The anisotropy is not settled, since second variation couldn't be solved, and self-consistent runs alone aren't made for an order of so low a symmetry. The finest k-mesh has 12 points, with a smearing of 0.05 eV.", "The remaining notes are on the crystal's structure and ground state.", "A U works against bonds between atoms of Mo or W, and favours moments in their place. In this crystal, atoms of Mo or W have moments, and their polyhedra share edges or faces. Not all such neighbours really bond. But if these do, their moments, their couplings and the gap may be false, and a form with shorter bonds may be more stable.", "The gap in r²SCAN+U+rVV10 may be too narrow, but a U on Mo or W can also open a gap in a crystal that is really a metal."]}, "run_times": {"this_calculation": ["r²SCAN single point with force-theorem magnetic anisotropy, stopped by an error (40 atoms, 12 k-points, spin-polarised): 1.7 min on 16 vCPUs (AMD EPYC).", "r²SCAN single point, 2 runs (40 atoms, 12 k-points, spin-polarised): 41 to 65 s each on 16 vCPUs.", "pymatgen, Ewald sums of magnetic dipoles: 1 s on 4 vCPUs (Intel Xeon).", "Together these used 56 vCPU-minutes."]}}